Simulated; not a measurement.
{"material": "amorphous SiO₂/largely crystalline HfO₂ with an oxide layer of Ho", "family": "dipole layers between amorphous silica and largely crystalline hafnia", "design": {"dopant": "Ho", "codopant": null, "share": 50}, "added_cations_1e14_per_cm2": {"Ho": 7.26}, "method": "Learned potentials made this structure. NEP89 quenched the two films, and PET-MAD relaxed them, and then, with every mass set to 25 u, melted the middle of the stack at 5000 K, held it at 3200 K for 4.5 ps, cooled it to 1400 K in 9 ps and then to 100 K, and relaxed it. r²SCAN in our DFT code at 500 eV (PAW, Γ point, dipole correction) then relaxed it for up to 12 steps, towards 0.12 eV/Å. Atoms tagged 0 stayed where the potentials put them, and those tagged 2 moved as one body. The undoped stacks' and crystalline oxides' values were calculated beforehand in our DFT code, with the same PAW files. A threshold shift is the vacuum step of a blank, which is the same stack with a layer of HfO₂, less this stack's. The learned potential is poor for open 4f shells, so it melted Y in place of Ho, and only the DFT relaxation tells the two apart. There Ho is trivalent, with its 4f electrons held in the core, so their levels are left out of the gap.", "check_against_measurements": "This method missed its check: for six elements, differences between mean shifts were 0.32 V off, where 0.25 was allowed and predicting no change gives 0.44. That supports a large change's direction, and not its size. The other quantities are unchecked. No measured shift was compared for Ho.", "limits": "There is no silicon channel, gate metal or fixed charge, and the layer was put at the interface by hand. The potentials have no explicit long-range electrostatics. PET-MAD's energies favour large dipoles more than r²SCAN's do, so it probably exaggerates differences between layers. The slab's free faces can set its gap. The melt's height is fixed by an assumed volume for each oxide, which the added thickness mostly repeats.", "note": "This is one small glass. Its step scatters from glass to glass by 0.6 to 1.2 V, depending on the layer, so only the mean of many is a prediction. A state's shares are as our DFT code divides it among the atoms, and another division would give other shares.", "caution": "Some of these results are doubtful; see the notes after them.", "zero_of_the_shifts": "The blank only adds HfO₂ to HfO₂, which should shift nothing, yet its vacuum step lies 0.26 ± 0.05 V from that of the stack with no layer, for an unknown cause. So the zero of these shifts is unsure by about that much, and those from the blank were mostly more negative than the measured ones.", "threshold_shift_of_all_cells_V": {"mean": -0.288, "standard_error": 0.065, "cells": 128, "mean_from_the_stack_with_no_layer": -0.023}, "r2SCAN": {"vacuum_step_hafnia_less_silica_eV": -0.869, "slab_gap_eV": 3.634, "highest_filled_state_shares": {"O": 0.95, "Si": 0.0, "Hf": 0.05, "Ho": 0.0}, "lowest_empty_state_shares": {"O": 0.56, "Si": 0.01, "Hf": 0.11, "Ho": 0.32}, "threshold_shift_V": -0.42, "largest_force_left_eV_per_angstrom": 0.076, "dopants": {"Ho": {"effective_coordination_number": 4.63, "oxygen_bond_angstrom": 2.23, "share_of_its_oxygens_on_Si": 0.31, "share_of_its_oxygens_on_Hf": 0.76}}, "Si_O_Si_bridges": 43, "oxygens_on_one_Si": 10, "O_O_bonds": 0}, "structure_from_the_learned_potentials": {"cell_angstrom": [10.5, 10.5, 29.0], "elements": "O O O Si O Si Si Si Si O O O Si O O Si O O Si O Si O O Si O Si O Si O Si O O O O O Si O O Si O Si O O O O O O Si O O O O O O O Si O Si Si Si Si O Si O O O O O Si O O O O Hf O Hf Hf O O O O O O O O O Hf Hf O O O Hf O Hf O O O O Hf O Hf O O O Hf O Hf Hf O O O O Hf Hf Hf O Hf Hf O Hf O O O Hf Hf Hf O O O Hf O Hf O O O O O O O O Hf O O O O O Ho Ho O O Ho Ho O Ho O O O O Ho O Ho O O Ho", "tags": "10100111100101111100001100001000111111010101001000010001111010110101010022122122122221112121112222212211211121221221111211112212122111212111122211111111111111111111", "positions_angstrom": [[2.529, 7.798, 10.63], [8.64, 5.703, 7.44], [2.311, 9.746, 8.975], [5.654, 4.928, 6.63], [6.681, 10.021, 8.739], [5.879, 0.912, 9.002], [10.275, 4.974, 11.531], [2.366, 6.38, 11.371], [1.525, 4.773, 9.171], [6.353, 4.644, 8.076], [8.553, 8.902, 7.321], [0.308, 4.257, 10.139], [1.719, 0.686, 8.421], [1.422, 3.022, 17.784], [6.238, 6.083, 10.782], [9.301, 0.089, 11.36], [4.464, 0.668, 9.73], [0.347, 0.355, 11.733], [2.967, 1.622, 5.852], [2.766, 3.223, 5.541], [8.082, 9.222, 8.819], [2.188, 3.916, 7.91], [7.509, 7.84, 9.48], [1.635, 0.034, 12.673], [8.873, 7.211, 5.293], [7.969, 4.474, 8.287], [9.904, 9.843, 5.281], [2.728, 4.519, 6.494], [4.893, 4.759, 14.292], [0.227, 0.651, 5.822], [0.451, 7.987, 6.662], [4.494, 1.259, 5.358], [6.95, 3.762, 11.941], [9.116, 9.997, 9.831], [8.167, 4.368, 9.833], [3.132, 8.344, 9.203], [8.64, 1.577, 11.534], [5.932, 8.57, 11.541], [8.563, 2.838, 5.899], [1.918, 1.616, 9.756], [8.208, 5.837, 5.869], [6.67, 1.932, 9.976], [2.876, 1.287, 7.446], [6.276, 1.442, 12.642], [8.455, 3.114, 7.512], [5.592, 3.574, 5.765], [8.82, 5.721, 11.723], [9.53, 8.482, 6.108], [0.432, 0.506, 7.437], [6.58, 5.996, 5.822], [1.726, 0.815, 5.159], [3.262, 6.278, 12.75], [4.114, 5.325, 6.756], [0.811, 6.047, 8.448], [7.326, 1.817, 5.483], [3.376, 5.282, 14.055], [2.978, 0.204, 11.793], [3.303, 1.36, 10.656], [6.064, 7.658, 10.254], [1.43, 6.865, 7.196], [7.148, 2.195, 11.483], [1.761, 5.754, 6.045], [7.457, 5.087, 11.104], [2.686, 5.251, 10.23], [8.563, 4.352, 5.213], [0.842, 6.145, 11.892], [5.712, 1.647, 7.597], [4.743, 8.001, 9.322], [5.797, 2.002, 6.026], [4.054, 3.964, 17.093], [2.737, 7.598, 7.827], [9.898, 2.016, 5.518], [8.199, 3.05, 22.027], [9.673, 10.049, 23.412], [1.499, 4.754, 20.218], [9.674, 3.049, 23.412], [1.835, 8.299, 22.309], [1.587, 8.264, 20.078], [0.469, 4.797, 23.779], [2.948, 6.549, 22.024], [6.84, 2.716, 17.783], [5.67, 6.551, 21.83], [8.528, 1.3, 23.84], [3.276, 4.799, 23.838], [8.197, 6.552, 22.028], [0.949, 10.277, 18.321], [0.71, 6.521, 19.558], [9.409, 5.508, 16.152], [0.468, 8.3, 23.782], [5.515, 1.95, 15.485], [5.668, 10.049, 21.831], [4.776, 2.132, 17.365], [6.298, 7.233, 15.628], [7.58, 6.574, 19.366], [0.422, 3.048, 21.824], [5.717, 1.299, 23.787], [2.951, 3.049, 22.023], [8.528, 8.301, 23.841], [4.422, 3.048, 23.414], [4.547, 1.267, 19.237], [7.086, 1.3, 22.316], [3.275, 1.3, 23.837], [1.803, 1.368, 20.228], [4.14, 9.193, 19.654], [7.087, 4.8, 22.314], [0.562, 4.324, 15.553], [2.052, 4.784, 17.004], [2.815, 0.135, 19.068], [0.419, 10.048, 21.825], [8.015, 6.007, 17.521], [0.42, 6.55, 21.825], [8.529, 4.802, 23.839], [4.041, 7.453, 18.679], [7.084, 8.301, 22.317], [1.838, 4.798, 22.309], [3.164, 0.856, 17.136], [0.644, 2.971, 14.089], [5.88, 9.043, 16.081], [7.956, 4.146, 15.566], [4.419, 10.049, 23.415], [0.886, 9.342, 15.754], [9.5, 4.19, 19.284], [9.542, 1.598, 19.393], [7.912, 2.976, 19.507], [1.836, 1.3, 22.308], [9.673, 6.55, 23.412], [6.99, 8.454, 20.092], [5.717, 4.798, 23.784], [7.127, 1.222, 20.241], [4.42, 6.548, 23.414], [5.672, 3.048, 21.83], [5.953, 10.22, 19.663], [7.142, 4.778, 20.174], [3.977, 8.394, 16.968], [3.275, 8.299, 23.836], [6.284, 10.227, 17.695], [0.468, 1.3, 23.779], [5.696, 6.506, 18.421], [4.685, 9.442, 14.527], [9.445, 7.553, 19.477], [0.571, 2.996, 19.633], [2.947, 10.05, 22.024], [8.197, 10.05, 22.028], [5.716, 8.299, 23.789], [7.532, 9.934, 15.092], [9.901, 1.762, 15.232], [9.688, 8.951, 14.404], [6.402, 9.805, 13.083], [1.442, 9.067, 13.292], [3.824, 2.624, 11.469], [6.099, 5.285, 16.349], [2.724, 8.395, 15.03], [2.605, 6.186, 18.408], [7.718, 1.978, 15.797], [2.794, 6.091, 15.355], [8.649, 9.622, 12.485], [0.366, 5.886, 17.576], [9.487, 6.966, 14.931], [1.056, 0.827, 16.467], [1.735, 1.203, 13.879], [10.024, 9.791, 19.824], [10.246, 3.773, 12.616], [2.567, 3.857, 13.873], [4.561, 2.685, 13.48]]}, "structure_after_r2SCAN": {"cell_angstrom": [10.5, 10.5, 29.0], "elements": "O O O Si O Si Si Si Si O O O Si O O Si O O Si O Si O O Si O Si O Si O Si O O O O O Si O O Si O Si O O O O O O Si O O O O O O O Si O Si Si Si Si O Si O O O O O Si O O O O Hf O Hf Hf O O O O O O O O O Hf Hf O O O Hf O Hf O O O O Hf O Hf O O O Hf O Hf Hf O O O O Hf Hf Hf O Hf Hf O Hf O O O Hf Hf Hf O O O Hf O Hf O O O O O O O O Hf O O O O O Ho Ho O O Ho Ho O Ho O O O O Ho O Ho O O Ho", "tags": "10100111100101111100001100001000111111010101001000010001111010110101010022122122122221112121112222212211211121221221111211112212122111212111122211111111111111111111", "positions_angstrom": [[2.523, 7.77, 10.62], [8.64, 5.703, 7.44], [2.301, 9.738, 8.972], [5.654, 4.928, 6.63], [6.681, 10.021, 8.739], [5.867, 0.904, 8.997], [10.262, 4.936, 11.51], [2.352, 6.352, 11.358], [1.515, 4.763, 9.162], [6.353, 4.644, 8.076], [8.553, 8.902, 7.321], [0.291, 4.237, 10.109], [1.719, 0.686, 8.421], [1.358, 2.876, 17.675], [6.238, 6.061, 10.765], [9.289, 0.069, 11.358], [4.454, 0.631, 9.716], [0.33, 0.35, 11.748], [2.967, 1.622, 5.852], [2.766, 3.223, 5.541], [8.082, 9.222, 8.819], [2.188, 3.916, 7.91], [7.506, 7.829, 9.46], [1.624, -0.052, 12.65], [8.873, 7.211, 5.293], [7.969, 4.474, 8.287], [9.904, 9.843, 5.281], [2.728, 4.519, 6.494], [4.855, 4.651, 14.241], [0.227, 0.651, 5.822], [0.451, 7.987, 6.662], [4.494, 1.259, 5.358], [6.938, 3.735, 11.934], [9.124, 9.979, 9.828], [8.162, 4.342, 9.831], [3.131, 8.337, 9.205], [8.619, 1.551, 11.515], [5.951, 8.545, 11.529], [8.563, 2.838, 5.899], [1.908, 1.603, 9.76], [8.208, 5.837, 5.869], [6.641, 1.927, 9.976], [2.876, 1.287, 7.446], [6.263, 1.396, 12.626], [8.455, 3.114, 7.512], [5.592, 3.574, 5.765], [8.813, 5.691, 11.719], [9.53, 8.482, 6.108], [0.432, 0.506, 7.437], [6.58, 5.996, 5.822], [1.726, 0.815, 5.159], [3.234, 6.222, 12.742], [4.114, 5.325, 6.756], [0.811, 6.047, 8.448], [7.326, 1.817, 5.483], [3.339, 5.18, 14.014], [2.952, 0.127, 11.75], [3.292, 1.306, 10.65], [6.068, 7.637, 10.243], [1.43, 6.865, 7.196], [7.128, 2.171, 11.479], [1.761, 5.754, 6.045], [7.448, 5.06, 11.102], [2.678, 5.221, 10.223], [8.563, 4.352, 5.213], [0.827, 6.107, 11.871], [5.712, 1.647, 7.597], [4.742, 7.992, 9.323], [5.797, 2.002, 6.026], [3.988, 3.795, 16.977], [2.737, 7.598, 7.827], [9.898, 2.016, 5.518], [8.079, 2.924, 21.905], [9.553, 9.923, 23.289], [1.357, 4.622, 20.09], [9.555, 2.923, 23.289], [1.716, 8.173, 22.186], [1.464, 8.195, 19.966], [0.349, 4.671, 23.657], [2.829, 6.423, 21.902], [6.762, 2.576, 17.687], [5.55, 6.425, 21.708], [8.408, 1.174, 23.718], [3.156, 4.673, 23.716], [8.077, 6.426, 21.906], [0.847, 10.163, 18.191], [0.646, 6.419, 19.442], [9.357, 5.387, 16.066], [0.348, 8.174, 23.66], [5.482, 1.794, 15.398], [5.548, 9.923, 21.708], [4.701, 1.963, 17.277], [6.241, 7.056, 15.532], [7.518, 6.442, 19.26], [0.302, 2.922, 21.701], [5.597, 1.172, 23.665], [2.831, 2.923, 21.901], [8.408, 8.175, 23.718], [4.302, 2.922, 23.292], [4.431, 1.105, 19.142], [6.966, 1.174, 22.193], [3.155, 1.174, 23.715], [1.7, 1.221, 20.105], [4.046, 9.022, 19.526], [6.967, 4.674, 22.192], [0.51, 4.194, 15.473], [1.995, 4.647, 16.933], [2.708, -0.034, 18.968], [0.3, 9.922, 21.702], [7.96, 5.886, 17.417], [0.3, 6.424, 21.703], [8.409, 4.676, 23.717], [4.006, 7.288, 18.555], [6.964, 8.174, 22.195], [1.718, 4.671, 22.186], [3.1, 0.685, 17.022], [0.609, 2.855, 14.021], [5.84, 8.865, 15.98], [7.896, 4.008, 15.493], [4.3, 9.922, 23.292], [0.86, 9.205, 15.661], [9.398, 3.997, 19.043], [9.444, 1.429, 19.34], [7.822, 2.83, 19.423], [1.717, 1.173, 22.186], [9.553, 6.424, 23.289], [6.876, 8.305, 19.965], [5.597, 4.672, 23.662], [7.007, 1.079, 20.121], [4.3, 6.422, 23.292], [5.552, 2.922, 21.708], [5.848, 10.072, 19.558], [7.09, 4.648, 20.066], [3.926, 8.223, 16.848], [3.155, 8.173, 23.714], [6.18, 10.08, 17.594], [0.348, 1.174, 23.657], [5.642, 6.319, 18.299], [4.657, 9.314, 14.442], [9.366, 7.431, 19.353], [0.472, 2.849, 19.508], [2.828, 9.923, 21.902], [8.077, 9.924, 21.905], [5.596, 8.173, 23.667], [7.517, 9.75, 15.038], [9.847, 1.641, 15.145], [9.657, 8.837, 14.351], [6.398, 9.775, 13.074], [1.42, 8.965, 13.211], [3.804, 2.552, 11.487], [6.065, 5.129, 16.286], [2.692, 8.264, 14.938], [2.551, 6.045, 18.349], [7.672, 1.881, 15.738], [2.744, 5.977, 15.31], [8.632, 9.594, 12.466], [0.318, 5.782, 17.469], [9.445, 6.857, 14.862], [1.02, 0.695, 16.352], [1.743, 1.084, 13.884], [9.957, 9.659, 19.712], [10.232, 3.718, 12.571], [2.535, 3.755, 13.827], [4.54, 2.599, 13.484]]}, "notes_on_the_results": {"known_limit": "Where our DFT code holds a lanthanide's 4f shell in the core, it uses pslibrary's PAW files with an added f projector. That projector was set by agreement with VASP, so a repeat in VASP isn't wholly independent. "}, "run_times": ["melt and quench of 2 cells with the learned potential PET-MAD, 64 runs (164 atoms): 2,412 to 5,199 s each on 4 vCPUs (AMD EPYC, Intel Xeon).", "r²SCAN relaxation in our DFT code, 128 runs (164 atoms): 117 to 1,041 s each on 16 vCPUs (AMD EPYC, Intel Xeon).", "HSE06 single point in our DFT code, 4 runs (164 atoms): 493 to 879 s each on 16 vCPUs (AMD EPYC, Intel Xeon)."]}